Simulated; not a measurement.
{"formula": "KCuO", "space_group": "I4/mmm", "property": "phonon spectrum", "method": {"name": "harmonic phonons by finite displacements in r²SCAN", "program": "The DFT code for the forces and phonopy 4.13 for the interpolation, with our own scripts for the force constants and sums", "known_error": "In our tests of r²SCAN on insulators without moments, the highest optical frequency at Γ, without any longitudinal shift, was typically 1.3% from the measured one (91 crystals) and the entropy at 298 K 1.2% (62), with nine in ten within about 6 and 4%, but one soft polar mode was 30% too low."}, "notes": ["The force constants are from frozen waves at 4 distinct wavevectors, on a superlattice that is at least 10 Å across.", "The LO–TO splitting is from Born charges and ε∞ found by perturbation theory with r²SCAN.", "The optical frequencies at Γ are without the shift of the longitudinal modes.", "The sums over the modes are given whether or not the crystal survives to each temperature, and leave out anharmonicity and thermal expansion.", "An instability between the calculated wavevectors could be missed, as could a weak one to a uniform strain.", "The Debye temperature is that of a Debye spectrum with the same mean frequency, and can lie far from the usual one, which rests on the sound waves.", "The dispersion's lines are in the reciprocal axes of the conventional cell, and run from Γ up to the wave that doubles the primitive cell. A point with * is interpolated, which is least sure for the lowest branches, and can make a real mode imaginary. At ζ = 0 the longitudinal modes have their shift for that direction.", "Wavevectors q are in the reciprocal axes of the conventional cell. After ≡ comes the shortest equivalent one.", "The remaining notes are on the crystal's structure and ground state.", "r²SCAN puts Cu's and Ag's filled d levels too high, so such a compound's gap is typically 0.8 to 1.5 eV too narrow, and can close."], "values": {"has_imaginary_modes": false, "highest_frequency_cm-1": 640, "optical_frequencies_at_gamma_cm-1": [61, 61, 79, 90, 98, 113, 113, 121, 132, 143, 143, 144, 146, 149, 149, 153, 154, 165, 172, 196, 196, 204, 249, 249, 288, 528, 528, 544, 561, 574, 606, 606, 608], "highest_longitudinal_frequency_at_gamma_cm-1": 639, "frequencies_at_zone_boundary_cm-1": {"q = (1/2, 1/2, 0)": [35, 47, 52, 53, 83, 84, 106, 106, 107, 122, 122, 125, 128, 129, 140, 140, 144, 149, 154, 167, 169, 182, 193, 195, 202, 249, 251, 288, 524, 535, 548, 566, 568, 607, 610, 638], "q = (1/2, 0, 1/2)": [51, 63, 73, 91, 96, 97, 105, 107, 113, 118, 120, 124, 125, 128, 135, 136, 136, 160, 162, 168, 174, 184, 195, 195, 210, 259, 265, 299, 527, 532, 543, 565, 565, 608, 614, 618], "q = (0, 0, 1) ≡ (1, 0, 0)": [63, 63, 65, 65, 69, 72, 95, 100, 106, 106, 126, 133, 136, 137, 143, 143, 144, 150, 150, 161, 173, 177, 191, 191, 200, 250, 250, 288, 533, 533, 539, 563, 565, 616, 616, 640]}, "dispersion_cm-1": {"(ζ, 0, 0)": {"ζ = 0": [0, 0, 0, 61, 61, 79, 90, 98, 113, 120, 121, 132, 143, 144, 146, 149, 149, 153, 154, 161, 165, 172, 196, 204, 204, 249, 249, 287, 528, 528, 544, 561, 574, 606, 608, 639], "ζ = 1/2*": [31, 50, 63, 65, 67, 79, 95, 98, 110, 118, 119, 126, 129, 137, 137, 147, 150, 150, 153, 168, 169, 181, 193, 196, 202, 249, 250, 288, 526, 533, 543, 565, 567, 610, 612, 639], "ζ = 1": [63, 63, 65, 65, 69, 72, 95, 100, 106, 106, 126, 133, 136, 137, 143, 143, 144, 150, 150, 161, 173, 177, 191, 191, 200, 250, 250, 288, 533, 533, 539, 563, 565, 616, 616, 640]}, "(ζ, ζ, 0)": {"ζ = 0": [0, 0, 0, 61, 61, 79, 90, 98, 113, 120, 121, 132, 143, 144, 146, 149, 149, 153, 154, 161, 165, 172, 196, 204, 204, 249, 249, 287, 528, 528, 544, 561, 574, 606, 608, 639], "ζ = 1/4*": [20, 28, 56, 57, 69, 72, 100, 100, 110, 123, 124, 126, 130, 134, 142, 145, 152, 152, 155, 164, 168, 178, 196, 198, 203, 249, 250, 288, 526, 531, 547, 564, 571, 606, 609, 638], "ζ = 1/2": [35, 47, 52, 53, 83, 84, 106, 106, 107, 122, 122, 125, 128, 129, 140, 140, 144, 149, 154, 167, 169, 182, 193, 195, 202, 249, 251, 288, 524, 535, 548, 566, 568, 607, 610, 638]}, "(0, 0, ζ)": {"ζ = 0": [0, 0, 0, 61, 61, 79, 90, 98, 113, 113, 121, 132, 143, 143, 146, 149, 149, 153, 154, 165, 172, 173, 196, 196, 204, 249, 249, 311, 528, 528, 544, 561, 574, 606, 606, 608], "ζ = 1/2*": [45, 45, 92, 92, 92, 94, 94, 112, 116, 116, 123, 125, 125, 127, 133, 137, 144, 160, 160, 169, 173, 181, 196, 196, 214, 259, 259, 303, 530, 530, 543, 564, 569, 609, 609, 620], "ζ = 1": [63, 63, 65, 65, 69, 72, 95, 100, 106, 106, 126, 133, 136, 137, 143, 143, 144, 150, 150, 161, 173, 177, 191, 191, 200, 250, 250, 288, 533, 533, 539, 563, 565, 616, 616, 640]}}, "density_of_states": {"bin_width_cm-1": 40, "percent_of_modes": [1, 10, 17, 23, 16, 3, 6, 3, 0, 0, 0, 0, 0, 8, 6, 8]}, "mean_frequency_cm-1": 239, "mean_frequency_by_element_cm-1": {"K": 131, "Cu": 174, "O": 410}, "debye_temperature_of_the_mean_frequency_K": 458, "widest_gap_cm-1": 213, "branch_groups": [{"branches": 22, "range_cm-1": [0, 184], "kinetic_energy_percent": {"K": 52, "Cu": 41}}, {"branches": 3, "range_cm-1": [191, 214], "kinetic_energy_percent": {"Cu": 53, "O": 36, "K": 12}}, {"branches": 2, "range_cm-1": [249, 265], "kinetic_energy_percent": {"O": 87}}, {"branches": 1, "range_cm-1": [287, 311], "kinetic_energy_percent": {"O": 89}}, {"branches": 3, "range_cm-1": [524, 548], "kinetic_energy_percent": {"O": 99}}, {"branches": 2, "range_cm-1": [561, 574], "kinetic_energy_percent": {"O": 84, "Cu": 16}}, {"branches": 3, "range_cm-1": [606, 640], "kinetic_energy_percent": {"O": 70, "Cu": 30}}], "zero_point_energy_meV_per_atom": 44.4, "vibrational_free_energy_meV_per_atom": {"50 K": 44, "100 K": 40, "200 K": 23, "298 K": -4, "600 K": -126, "1000 K": -346}, "vibrational_entropy_J_per_K_mol_atoms": {"50 K": 3.4, "100 K": 10.7, "200 K": 22.2, "298 K": 30.3, "600 K": 46.4, "1000 K": 58.8}, "isochoric_heat_capacity_J_per_K_mol_atoms": {"50 K": 6.9, "100 K": 13.8, "200 K": 19.2, "298 K": 21.6, "600 K": 23.9, "1000 K": 24.6}, "isochoric_specific_heat_at_298_K_J_per_g_K": 0.546, "mean_on_site_force_constant_N_per_m": {"K": 43, "Cu": 200, "O": 192}, "rms_displacement_along_one_axis_at_298_K_Å": {"K": 0.131, "Cu": 0.118, "O": 0.123}, "rms_displacement_along_one_axis_at_0_K_Å": {"K": 0.061, "Cu": 0.049, "O": 0.063}, "rms_displacement_by_axis_at_298_K_Å": {"K": {"c": 0.126, "perpendicular to c": 0.133}, "Cu": {"c": 0.128, "perpendicular to c": 0.112}, "O": {"c": 0.142, "perpendicular to c": 0.113}}}, "structure": {"cell": {"a": 9.247, "c": 5.486}, "sites": [["K", "8i", 0.3105, 0, 0], ["Cu", "8h", 0.3608, 0.3608, 0], ["O", "8j", 0.2218, 0.5, 0]], "relaxed_in": "r²SCAN", "starting_structure": "a calculated one from the Materials Project"}, "ground_state": {"method": "r²SCAN", "program": "dft", "energy_above_hull_meV_per_atom": 0, "magnetic_order": "none"}, "notes_on_the_results": {"notes": ["The zone's boundary is listed only where a wave doubles the cell. The softest mode there has 43% of its kinetic energy on Cu, 38% on K and 18% on O, and moves the atoms mostly along c.", "The remaining notes are on the crystal's structure and ground state.", "The crystal's relaxation began in space group I-4m2 with 12 atoms in the primitive cell, and ended within 0.03 Å of the higher symmetry of space group I4/mmm."]}, "run_times": {"this_property": ["r²SCAN single point, 26 runs: from 10 s (12 atoms, 128 k-points) to 45 s (24 atoms, 64 k-points) on 16 vCPUs, summing to 9.7 min.", "r²SCAN DFPT permittivity and Born charges with their ground state (12 atoms, 81 k-points, further k-points of its own for the field's response): 21 s on 16 vCPUs (AMD EPYC).", "phonopy, phonon spectrum and thermal properties from given force constants (12 atoms): 8 s on 4 vCPUs (Intel Xeon).", "phonopy, phonon density of states from given force constants (12 atoms): 4 s on 4 vCPUs (Intel Xeon).", "phonopy, phonon dispersion from given force constants (12 atoms): 3 s on 4 vCPUs (Intel Xeon).", "Together these used 2.7 vCPU-hours."]}}